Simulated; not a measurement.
{"formula": "Sc3GaO6", "space_group": "R-3", "property": "surface energy and band edges", "of": {"face": "(2 1 -3 4)", "termination": "Sc2O3, with Sc2Ga2O6 at 0.37 Å beneath it as cut"}, "method": {"name": "r²SCAN on a slab, with HSE06 for the band edges that are marked so", "program": "dft", "known_error": "In our tests on ten faces, ionisation energies were on average 0.4 eV off in HSE06 and 0.8 in r²SCAN, and up to 1.1 and 1.7 too low (MgO), and seven faces' affinities 0.3 and 0.4 eV off on average, and up to 0.9 and 1.2; the surface energy is untested."}, "notes": ["The band edges are the crystal's own, and leave out the face's states in the gap.", "The cut breaks 13.4 Sc–O (2.05 to 2.18 Å) and 3.4 Ga–O (1.97 to 2.00 Å) bonds per nm², for the two new faces together.", "The slab is bare and stoichiometric. A learned potential (PET-OMat) chose its cut and starting positions, from which r²SCAN relaxed it, with its middle held. A reconstruction may have been missed.", "The remaining notes are on the crystal's structure and ground state.", "The gap in r²SCAN is typically 20 to 30% too narrow, by our tests."], "caution": "The crystal's structure or ground state is in some doubt; see the notes after the results.", "structure": {"cell": {"a": 8.773, "c": 10.228}, "sites": [["Sc", "18f", 0.0421, 0.2673, 0.2057], ["Ga", "3a", 0, 0, 0], ["Ga", "3b", 0, 0, 0.5], ["O", "18f", 0.0253, 0.2077, 0.4006], ["O", "18f", 0.0272, 0.1867, 0.8791]], "relaxed_in": "r²SCAN", "starting_structure": "a calculated one from the Alexandria database", "slab": {"atoms": 180, "thickness_A": 17.2, "surface_cell": {"a": 6.11, "b": 19.49, "gamma": 88.8}}}, "values": {"surface_energy_J_per_m2": 1.45, "ionisation_energy_eV": 6.36, "electron_affinity_eV": 1.4, "ionisation_energy_hse06_eV": 7.08, "electron_affinity_hse06_eV": 0.82, "gap_at_face_eV": 3.65, "filled_surface_states_above_valence_top_eV": 0.76, "empty_surface_states_below_conduction_bottom_eV": 0.55, "tensile_surface_stress_averaged_over_directions_N_per_m": 0.7, "outer_atoms_move_out_from_slab_middle_A": {"O": -0.06, "Sc": {"least": -0.46, "greatest": -0.28}}}, "ground_state": {"method": "r²SCAN", "program": "dft", "energy_above_hull_meV_per_atom": 11, "magnetic_order": "none"}, "notes_on_the_results": {"notes": ["The remaining notes are on the crystal's structure and ground state.", "Learned potentials relaxed some other structures of this formula and put them higher, and DFT didn't calculate them, so one may still be lower."]}, "run_times": {"this_property": ["The learned potential PET-OMat, first guess at the structure, which DFT may not use (20 atoms): 10 s on 4 vCPUs (AMD EPYC).", "The learned potential PET-OMat, screening and relaxations of candidate slabs, 5 runs: from 10 s (at most 128 atoms) to 5.6 min (at most 128 atoms, 13 faces) on 16 vCPUs, summing to 12 min.", "r²SCAN relaxation in a fixed cell, 6 runs (cell with vacuum): from 41 s (120 atoms, 3 k-points, 6 steps) to 4.0 min (220 atoms, 4 k-points, 5 steps) on 16 vCPUs (AMD EPYC), summing to 10 min.", "r²SCAN single point (120 atoms, 8 k-points, cell with vacuum): 4 s on one H100 GPU.", "r²SCAN single point, 3 runs (20 atoms): from 10 s (4×4×4 k-mesh) to 26 s (104 k-points) on 4 vCPUs, summing to 56 s.", "r²SCAN single point, 13 runs: from 11 s (40 atoms, 36 k-points) to 3.1 min (60 atoms, 81 k-points, cell with vacuum) on 16 vCPUs (AMD EPYC), summing to 17 min.", "r²SCAN single point with band energies, 3 runs (cell with vacuum): from 3.6 min (120 atoms, 9 k-points, bands at 20 k-points) to 5.8 min (220 atoms, 4 k-points, bands at 14 k-points) on 16 vCPUs (AMD EPYC), summing to 14 min.", "r²SCAN single point with band energies, 2 runs (20 atoms, bands at 1 k-point): 8 s (3×3×3 k-mesh) and 9 s (32 k-points) on 4 vCPUs (AMD EPYC).", "HSE06 single point with band energies (20 atoms, 3×3×3 k-mesh, bands at 4 k-points): 18 s on 16 vCPUs (AMD EPYC).", "HSE06 single point, 2 runs (2 k-points, cell with vacuum): 36 min (140 atoms) and 93 min (120 atoms) on 32 vCPUs (AMD EPYC).", "HSE06 single point (80 atoms, 4 k-points, cell with vacuum): 75 min on 16 vCPUs (AMD EPYC).", "Together these used 104 vCPU-hours and 4 s of an H100.", "These runs were for 4 cuts of its faces together."]}}